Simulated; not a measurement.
{"formula": "Mg4Ta2O9", "space_group": "P-3c1", "property": "the electronic and static permittivities, Born charges and optical vibrations at Γ", "method": {"name": "the dielectric response, starting from the crystal as relaxed in PBE0", "program": "our DFT code", "run_in": "PBE0", "as_run": ["Our DFT code calculated the response to a field and the vibrations at Γ by perturbation theory in PBE0, for the relaxed crystal."], "by_quantity": ["birefringence: PBE0, of the electrons alone, at long wavelengths; in size", "refractive index: PBE0, of the electrons alone, at long wavelengths"], "in_general": "Perturbation theory gives the electronic permittivity and, except in most magnets, the Born charges. Where it can't take the ground state's functional, another stands in. Harmonic vibrations give the ions' part. Against measurements, r²SCAN's electronic permittivity was typically 5% off (HSE06's 2%), at worst 31% high or 66% low, and the top frequency 3%. Across 120 crystals, r²SCAN's static permittivity was typically 4% off below 20, and 21% above. Our DFT code gives the electrons' response and force constants. A repeat uses VASP. Our own scripts take slopes where runs give only forces or Berry phases, impose symmetry and sum rules, find the modes, and apply Gonze and Lee's formulas."}, "notes": ["Our DFT code calculated the response to a field and the vibrations at Γ by perturbation theory in PBE0, for the relaxed crystal."], "structure": {"cell": {"a": 5.156, "c": 14.028}, "sites": [["Mg", "4d", "1/3", "2/3", 0.0162], ["Mg", "4d", "1/3", "2/3", 0.3091], ["Ta", "4c", 0, 0, 0.1427], ["O", "6f", 0.2874, 0, 0.25], ["O", "12g", 0.0287, 0.3459, 0.9151]], "relaxed_in": "PBE0", "starting_structure": "a measured one from the Crystallography Open Database"}, "values": {"electronic_permittivity": 3.45, "static_permittivity": 12.0, "refractive_index": 1.859, "birefringence": 0.02, "lowest_optical_vibration_at_Γ_in_cm⁻¹": 77, "highest_vibration_at_Γ_without_the_longitudinal_shift_in_cm⁻¹": 830, "highest_vibration_at_Γ_with_the_longitudinal_shift_in_cm⁻¹": 830}, "notes_on_the_results": {"notes": ["Electronic permittivity ε∞, with the ions held: 3.48 in the plane of a and b and 3.40 along c, with a mean of 3.45. Well below the gap and above the vibrations, the mean gives a refractive index of 1.859, and the birefringence is 0.020, with the lower index for a field along c.", "Born charges in e, as means over directions: Mg1 +2.45, Mg2 +2.09 (principal values +1.62, +2.33 and +2.33), Ta +5.22, O1 −2.14 (principal values −2.64, −2.39 and −1.40), O2 −2.18 (principal values −3.56, −1.63 and −1.35).", "Static permittivity, with the ions free and the cell held: 11.6 in the plane of a and b and 12.9 along c, with a mean of 12.0. Of the 8.58 that the ions add to the mean, 1.81 comes from the vibration at 294 cm⁻¹ (kinetic energy 77% O and 16% Mg), 1.17 from that at 305 cm⁻¹ (51% O and 47% Mg) and 0.88 from that at 298 cm⁻¹ (52% O and 48% Mg). The lowest vibration that adds 0.1 or more is at 77 cm⁻¹ (70% Ta, 16% O and 14% Mg), and adds 0.10. The polar vibrations' mean frequency, weighted by what each adds and taken over inverse squares, is 309 cm⁻¹.", "Optical vibrations at Γ, without the longitudinal shift, run from 77 to 830 cm⁻¹, and number 87. The lowest one's kinetic energy is 70% Ta, 16% O and 14% Mg, and the highest one's 97% O. With the field that a long polar wave brings, the polar vibrations reach 820 cm⁻¹ at most, so the highest frequency is still the 830 of one that isn't polar."]}, "run_times": {"this_calculation": ["Our DFT code, PBE0 DFPT Γ-point phonons with their ground state (30 atoms, 36 k-points): 20 min on 32 vCPUs (AMD EPYC).", "Our DFT code, PBE0 single point (30 atoms, 9 k-points): 16 s on 16 vCPUs (AMD EPYC).", "Our DFT code, PBE0 DFPT permittivity and Born charges with their ground state (30 atoms, 9 k-points): 2.7 min on 16 vCPUs (Intel Xeon).", "Our DFT code, PBE0 DFPT permittivity and Born charges with their ground state (30 atoms, 36 k-points): 8.6 min on 32 vCPUs (AMD EPYC).", "Our DFT code, r²SCAN DFPT permittivity and Born charges with their ground state, 2 runs (30 atoms): 17 s (9 k-points) and 3.6 min (36 k-points, 36-point k-mesh for the field's response in a reduced basis) on 16 vCPUs.", "Together these used 17 vCPU-hours."]}}